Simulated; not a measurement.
{"formula": "Sc7V9O24", "space_group": "P1", "property": "a calculation that gave no result", "of": {"calculation": "piezoelectricity"}, "method": {"name": "piezoelectricity, for the crystal as relaxed in r²SCAN+U (U = 1 eV on V)", "program": "dft"}, "notes": ["Perturbation theory here doesn't take r²SCAN+U with spin. So this calculation moves atoms for the vibrations and the Born charges, and takes the electronic permittivity from HSE06, or failing that from PBEsol. It also repeats the whole in PBEsol, for comparison.", "The remaining notes are on the crystal's structure and ground state.", "In our tests on oxides, the gap in r²SCAN with a U missed measured ones by 0.5 eV on average, and was about as often too wide as too narrow.", "r²SCAN+U can choose the wrong magnetic order, or give one to a crystal that really has none."], "caution": "The crystal's structure or ground state is in some doubt; see the notes after the results.", "structure": {"cell": {"a": 8.275, "b": 8.294, "c": 8.337, "alpha": 109.56, "beta": 109.8, "gamma": 108.78}, "sites": [["Sc", "1a", 0, 0, 0], ["Sc", "1a", 0.0405, 0.2144, 0.7518], ["Sc", "1a", 0.2498, 0.4637, 0.2855], ["Sc", "1a", 0.4938, 0.9976, 0.4994], ["Sc", "1a", 0.5287, 0.7836, 0.8189], ["Sc", "1a", 0.7466, 0.9583, 0.2851], ["Sc", "1a", 0.8196, 0.533, 0.7856], ["V", "1a", 0.0342, 0.7137, 0.2557], ["V", "1a", 0.0669, 0.4973, 0.5665], ["V", "1a", 0.2821, 0.7479, 0.0345], ["V", "1a", 0.286, 0.2492, 0.5353], ["V", "1a", 0.3151, 0.0295, 0.7827], ["V", "1a", 0.5314, 0.2784, 0.3124], ["V", "1a", 0.5671, 0.4929, 0.0681], ["V", "1a", 0.7802, 0.2508, 0.0401], ["V", "1a", 0.7881, 0.7426, 0.5316], ["O", "1a", 0.0099, 0.2604, -0.0016], ["O", "1a", 0.0136, 0.4954, 0.3151], ["O", "1a", 0.0157, 0.2185, 0.4906], ["O", "1a", 0.064, 0.9766, 0.7762], ["O", "1a", 0.0581, 0.4851, 0.8125], ["O", "1a", 0.0618, 0.7933, 0.0564], ["O", "1a", 0.2301, 0.9808, 0.5028], ["O", "1a", 0.2586, 0.2031, 0.2612], ["O", "1a", 0.2629, 0.7759, 0.787], ["O", "1a", 0.292, 0.7134, 0.2711], ["O", "1a", 0.3293, 0.5119, 0.5714], ["O", "1a", 0.3299, 0.2937, 0.8127], ["O", "1a", 0.5035, 0.6965, 0.0257], ["O", "1a", 0.5145, 0.0184, 0.2575], ["O", "1a", 0.5168, 0.5177, 0.2905], ["O", "1a", 0.5547, 0.0158, 0.7649], ["O", "1a", 0.5498, 0.287, 0.5774], ["O", "1a", 0.5456, 0.2291, 0.0674], ["O", "1a", 0.7396, 0.7394, 0.7533], ["O", "1a", 0.7491, 0.9756, 0.5454], ["O", "1a", 0.7744, 0.4727, -0.0041], ["O", "1a", 0.7922, 0.0247, 0.082], ["O", "1a", 0.8149, 0.505, 0.5158], ["O", "1a", 0.8297, 0.7479, 0.3082]], "relaxed_in": "r²SCAN+U (U = 1 eV on V)", "starting_structure": "a calculated one from the Materials Project"}, "ground_state": {"method": "r²SCAN+U", "program": "dft", "energy_above_hull_meV_per_atom": 13, "magnetic_order": "ferromagnetic", "kind_of_order_is_decided_in_this_method": false}, "notes_on_the_results": {"notes": ["Under a small strain the magnetic atoms' orbitals changed their filling, so the response couldn't be followed.", "The remaining notes are on the crystal's structure and ground state.", "The magnetic order is undecided, since the lowest states are too close to rank with confidence.", "The gap depends on the order: in r²SCAN+U and on the same k-points, another state, with opposed spins and no net moment, has a gap that is 0.09 eV wider."]}, "run_times": {"this_calculation": ["r²SCAN+U finite-difference Γ-point phonons with their ground state (40 atoms, 4×4×4 k-mesh, spin-polarised): 11 min on one H100 GPU.", "r²SCAN+U single point with Berry-phase polarisation, 92 runs (40 atoms, 5×5×5 k-mesh, spin-polarised): 10 to 12 s each on one H100 GPU, summing to 16 min.", "r²SCAN+U single point with Berry-phase polarisation, 155 runs (40 atoms, spin-polarised): from 86 s (4×4×4 k-mesh) to 12 min (5×5×5 k-mesh) on 16 vCPUs, summing to 8.8 h.", "r²SCAN+U single point with Berry-phase polarisation, 2 runs (40 atoms, 4×4×4 k-mesh, spin-polarised): 6.2 to 8.1 min each on 4 vCPUs.", "HSE06 single point (40 atoms, 3×3×3 k-mesh, spin-polarised): 98 min on 16 vCPUs (AMD EPYC).", "HSE06 DFPT permittivity and Born charges with their ground state (40 atoms, 3×3×3 k-mesh, further k-points of its own for the field's response, spin-polarised): 43 min on 32 vCPUs (AMD EPYC).", "Together these used 191 vCPU-hours and 27 min of an H100."]}}